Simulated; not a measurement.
{"formula": "Rb2SrPbCl6", "space_group": "P2_1/c", "property": "refractive index and optical absorption", "method": {"name": "r²SCAN with spin–orbit coupling, by independent particles, with the shift that would give HSE06's gap without the coupling, and without excitons, local fields or phonons", "program": "dft", "known_error": "In our tests it missed 15 measured gaps of compounds of Tl, Pb or Bi by 0.4 eV on average, mostly too low, and eight refractive indices were 4% too high."}, "notes": ["Each transition is smeared by 0.1 eV, which limits how well an onset is placed.", "In our tests on five halides of Tl or Pb, HSE06's gap with the coupling was 0.4 to 1.0 eV narrower than the measured one.", "The remaining notes are on the crystal's structure and ground state.", "Without spin–orbit coupling, the gap in r²SCAN+rVV10 of a halide of Tl or Pb is typically about 10% too narrow.", "With spin–orbit coupling a gap in r²SCAN+rVV10 is usually too narrow, so it needn't be nearer the real one than the gap without."], "values": {"refractive_index_at_long_wavelengths": 1.73, "electronic_permittivity": 3.0, "refractive_index_at_589_nm": 1.77, "birefringence_at_long_wavelengths": 0.008, "birefringence_at_589_nm": 0.009, "abbe_number": 26, "onset_of_direct_absorption_at_1_per_μm_eV": 4.56, "onset_above_band_gap_eV": 0.05, "onset_of_direct_absorption_at_10_per_μm_eV": 4.61, "direct_absorption_at_589_nm_per_μm": 0, "efficiency_of_an_ideal_solar_cell_0.5_μm_thick_by_direct_absorption_percent": 0.0}, "structure": {"cell": {"a": 7.468, "b": 8.01, "c": 13.151, "beta": 124.21}, "sites": [["Rb", "4e", 0.2787, 0.0786, 0.7505], ["Sr", "2a", 0, 0, 0], ["Pb", "2d", 0.5, 0, 0.5], ["Cl", "4e", 0.1385, 0.0347, 0.25], ["Cl", "4e", 0.2435, 0.6965, 0.0563], ["Cl", "4e", 0.3674, 0.1947, 0.0557]], "relaxed_in": "r²SCAN+rVV10", "starting_structure": "a calculated one from the Alexandria database"}, "ground_state": {"method": "r²SCAN+rVV10", "program": "dft", "energy_above_hull_meV_per_atom": 35, "magnetic_order": "none"}, "notes_on_the_results": {"notes": ["Every transition is moved up by 0.54 eV, which without the coupling would make the least direct gap 5.46 eV, as in HSE06. The coupling narrows r²SCAN's least direct gap by 0.89 eV, to 4.03 eV, which the shift makes 4.56 eV. It narrows r²SCAN's band gap by 0.89 eV, and the same change turns the 5.41 eV in HSE06 into 4.51 eV.", "Up to 12 eV, the mean ε₂, smoothed by 0.1 eV, has 5 peaks, of which the lowest in energy and the most prominent are 2.5 at 4.8 eV, 4.1 at 6.3 eV, 3.2 at 7.4 eV and 2.8 at 8.6 eV.", "Without the coupling, by the same functional and shift, absorption would reach 1 per μm at 5.46 eV, which is 0.05 eV above its band gap of 5.41 eV; the index at 589 nm would be 1.75; the Abbe number would be 30.8; a film's efficiency would be 0.0%."]}, "run_times": {"this_property": ["r²SCAN single point (20 atoms, 18 k-points): 14 s on 4 vCPUs (Intel Xeon).", "r²SCAN single point (20 atoms, 72 k-points): 14 s on 16 vCPUs (Intel Xeon).", "r²SCAN single point with band energies, 3 runs (20 atoms, 18 k-points): from 16 s (bands at 11 k-points) to 36 s (bands at 70 k-points) on 16 vCPUs (Intel Xeon), summing to 74 s.", "HSE06 single point with band energies (20 atoms, 8 k-points, bands at 7 k-points): 53 s on 16 vCPUs (Intel Xeon).", "r²SCAN+SOC single point with band energies (20 atoms, 18 k-points, with a search for the band edges over many further k-points): 36 s on 16 vCPUs (Intel Xeon).", "r²SCAN+SOC single point with independent-particle optics (20 atoms, 36 k-points, 288-point k-mesh for the optics, 412 bands): 6.8 min on 16 vCPUs (Intel Xeon).", "r²SCAN single point with independent-particle optics (20 atoms, 36 k-points, 288-point k-mesh for the optics, 206 bands): 85 s on 16 vCPUs (Intel Xeon).", "r²SCAN single point with independent-particle optics (20 atoms, 24 k-points, 12-point k-mesh for the optics, 206 bands, k·p interpolation between the k-points): 2.6 min on 4 vCPUs (Intel Xeon).", "Together these used 3.2 vCPU-hours."]}}